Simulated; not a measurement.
{"formula": "SrPd4In6", "space_group": "I-42m", "property": "electric field gradients and quadrupole couplings", "method": {"name": "r²SCAN", "program": "our DFT code", "known_error": "In our tests on 74 crystals, 83 quadrupole couplings of various elements lay typically 10% from the measured ones, and within 25% four times in five, though small ones can be far off."}, "notes": ["The gradients are for atoms at rest. Vzz is the tensor's principal value of largest size. A coupling is the size of eQVzz/h, for the isotope's tabulated quadrupole moment Q (Stone, IAEA, INDC(NDS)-0833, 2021). A site's number counts its element's sites in the structure's order.", "Spin–orbit coupling is left out, which can move the gradients at and beside In. In our tests it moved some heavy elements' by next to nothing, and Bi's in Bi₂Se₃ by over half.", "The gradient at Pd is what is left of large parts that cancel. In our repeats of gradients over 0.3 × 10²¹ V/m² that passed our other checks, our DFT code's and VASP's sizes differed by over a quarter at 3 of 36 sites of Pd and 12 of 55 of Pt."], "caution": "Some of these results are doubtful; see the notes after them.", "values": {"sites": {"Sr": {"Vzz_1e21_V_per_m2": 5.66, "asymmetry": 0.0, "isotope": "87Sr", "quadrupole_coupling_size_MHz": 41.7, "highest_NQR_line_MHz": 6.95}, "Pd": {"Vzz_1e21_V_per_m2": -4.11, "asymmetry": 0.93, "isotope": "105Pd", "quadrupole_coupling_size_MHz": 65.5, "highest_NQR_line_MHz": 17.5}, "In1": {"Vzz_1e21_V_per_m2": -23.0, "asymmetry": 0.79, "Vzz_axis": "at right angles to c", "isotope": "115In", "quadrupole_coupling_size_MHz": 429, "highest_NQR_line_MHz": 67.8}, "In2": {"Vzz_1e21_V_per_m2": -20.3, "asymmetry": 0.12, "Vzz_axis": "towards a neighbouring Pd", "isotope": "115In", "quadrupole_coupling_size_MHz": 379, "highest_NQR_line_MHz": 63.1}}}, "structure": {"cell": {"a": 7.038, "c": 9.997}, "sites": [["Sr", "2a", 0, 0, 0], ["Pd", "8i", 0.1729, 0.1729, 0.4228], ["In", "4c", 0, 0.5, 0], ["In", "8i", 0.177, 0.177, 0.7033]], "relaxed_in": "r²SCAN", "starting_structure": "a calculated one from the Alexandria database"}, "ground_state": {"method": "r²SCAN", "program": "our DFT code", "energy_above_hull_meV_per_atom": 33, "magnetic_order": "none"}, "notes_on_the_results": {"notes": ["By Löwdin's projections, In1's p orbital along the axis of Vzz holds 0.84 electrons, and the two across it 0.57 each on average; In2's p orbital along the axis of Vzz holds 0.81 electrons, and the two across it 0.57 each on average. These counts move charge from anions to cations, so they compare only between sites with like neighbours, and to about 0.03 electron. In our tests such counts followed large changes of a gradient, but not always those of about 10%.", "At Sr and Pd, a coarser mesh of k-points may change the gradient by up to a quarter, or by 0.04 × 10²¹ V/m² where it is small.", "Where the asymmetry is near 1, Vzz's sign and axis say little."]}, "run_times": {"this_property": ["Our DFT code, r²SCAN single point with electric field gradients (11 atoms, 9×9×9 k-mesh): 15 s on 16 vCPUs (AMD EPYC).", "Our DFT code, r²SCAN single point with electric field gradients (11 atoms, 7×7×7 k-mesh): 31 s on 4 vCPUs (AMD EPYC).", "Our DFT code, r²SCAN single point (11 atoms, 7×7×7 k-mesh): 47 s on 4 vCPUs (AMD EPYC).", "Together these used 9.2 vCPU-minutes."]}}